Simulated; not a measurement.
{"formula": "Sr2AgCuF8", "space_group": "P-1", "property": "band gap", "method": {"name": "HSE06, without phonons or spin–orbit coupling", "program": "dft", "known_error": "In our tests on 44 magnetic insulators of 3d metals, HSE06 missed the measured gap, mostly an edge of absorption, by 0.7 eV on average, and was usually too wide."}, "notes": ["The least direct gap is taken within one spin.", "Excitations within a partly filled d shell can absorb light far below this gap.", "Coordinates of k are in the reciprocal axes of the conventional cell.", "The remaining notes are on the crystal's structure and ground state.", "r²SCAN can choose the wrong magnetic order, or give one to a crystal that really has none."], "caution": "The crystal's structure or ground state is in some doubt; see the notes after the results.", "structure": {"cell": {"a": 4.128, "b": 5.453, "c": 8.238, "alpha": 81.37, "beta": 88.15, "gamma": 81.19}, "sites": [["Ag", "1a", 0, 0, 0], ["Sr", "2i", 0.4961, 0.489, 0.2549], ["Cu", "1b", 0, 0, 0.5], ["F", "2i", 0.058, 0.2584, 0.7889], ["F", "2i", 0.0587, 0.2165, 0.3031], ["F", "2i", 0.3839, 0.7694, 0.469], ["F", "2i", 0.4347, 0.7571, 0.9736]], "relaxed_in": "r²SCAN", "starting_structure": "a calculated one from the Alexandria database"}, "values": {"band_gap_eV": 3.08, "gap_type": "between opposite spins", "valence_top_at": "zone-boundary point k = (0.5, 0, 0.5)", "conduction_bottom_at": "zone-boundary point k = (0.5, 0.5, 0.5)", "least_direct_gap_eV": 3.63, "least_direct_gap_at": "zone-boundary point k = (0.5, 0, 0)", "sizes_of_the_largest_moments_within_atomic_spheres_μB": {"Cu": 0.81, "Ag": 0.62}}, "ground_state": {"method": "r²SCAN", "program": "dft", "energy_above_hull_meV_per_atom": 32, "band_gap_eV": 1.31, "magnetic_order": "ferrimagnetic", "kind_of_order_is_decided_in_this_method": false}, "notes_on_the_results": {"notes": ["The valence top is in the spin of the positive moments, and the conduction bottom in the other.", "The remaining notes are on the crystal's structure and ground state.", "The magnetic order is undecided, since the lowest states are too close to rank with confidence."]}, "run_times": {"this_property": ["HSE06 single point with band energies (12 atoms, 40 k-points, bands at 6 k-points, spin-polarised): 38 s on 16 vCPUs (AMD EPYC)."]}}